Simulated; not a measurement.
{"title": "Selective deposition: binding and first reactions of AcOH [acetic acid] on hydroxylated monoclinic ZrO₂(-111), with 4.5 bridging OH per nm²", "notation": "A star marks what is bound to the surface. OAc is acetato.", "series": [{"series": "Selective deposition: AcOH [acetic acid] on each surface", "what_changes": "the surface"}, {"series": "Selective deposition: each inhibitor on hydroxylated monoclinic ZrO₂(-111), with 4.5 bridging OH per nm²", "what_changes": "the inhibitor"}], "method": {"slab": "The slab was cut from the bulk crystal, with 3 trilayers, of which the lowest is held. Water was split on it, at places that were sought with the learned potential PET-MAD and ranked in r²SCAN+rVV10. Its back has the same ending, which is held too. For this record DFT relaxed all but the 45 held atoms of the slab's 126 (Zr₃₆H₁₂O₇₈), in a periodic cell of 11.97 by 12.18 Å at 114° (1.33 nm²) that is 30 Å high.", "dft": "Plane-wave PAW DFT, with a cutoff of 540 eV (around which the plane waves fade out), the Γ point alone, Gaussian smearing of 0.01 eV and a dipole correction. Each gas is one molecule in a box, at the same cutoff. Structures were converged on r²SCAN+rVV10's own forces, to 0.03 eV/Å unless a doubt says otherwise, by our optimiser, in which a learned potential only chooses the next point. Each energy is then a single point with a search for lower electronic states, magnetic ones included. The values in HSE06-D3(BJ), optB88-vdW, rev-vdW-DF2 and ωB97M-V are such single points on r²SCAN+rVV10's structures, and not those methods' own minima or saddles.", "search_for_poses": "Poses of the whole molecule were proposed by the learned potential PET-MAD-S 1.6.0 and another learned potential, from 240 starts and by brief heating. DFT relaxed 7 of the lowest. The bound state is the lowest that stayed whole, of those and of the reactions' own starts, and a lower one may exist.", "search_for_reactions": "The sorts of reaction were chosen by rule, from the molecule's groups and the face's sites. Each was searched with the potential PET-MAD (PET-MAD-S 1.6, learned from r²SCAN without spin), with D3(BJ) added, from many docked starts at a few sites of each kind and from the lowest poses, by climbing from half-made bonds and by driving them. A second search with a learned potential proposed further paths. DFT followed the likeliest paths of the likeliest sorts, going by their tops and by how firmly their products are held. A product is its own path's, and a lower one may lie at another site. No barrier was searched for between the gas, the bound state and a path's own start. A lower path, or another reaction altogether, may exist.", "states": "All of these are r²SCAN+rVV10's, unless a key names another method. An atom's number is its place in the cell, and a bonded neighbour is any atom within about 1.3 times the sum of the covalent radii, which at a saddle can be a mere contact. Energies count from the surface before the step, with any arriving gas far away. An imaginary wavenumber is from DFT's curvature along a direction that the optimiser's model gave, so its size is a lower limit. A slab's gap and edges are those of the whole thin slab at its k-points, surface states and underside included, so they aren't the material's own. Where a molecule has no bound empty level, its LUMO is a state of its box. The dipole is the whole cell's, and is positive where its positive end is on top. Positions are those of the molecule and the atoms that hold it, with the vacuum along +z."}, "known_errors": ["This method's transition states missed our check against measurements: r²SCAN+rVV10 put 18 of 19, mostly of small molecules on silicon and metals, lower against the gas than experiments do, and was off by 0.38 eV on average (76% of their mean size, or 3.7 decades in a rate at 250 °C), and rev-vdW-DF2 by 0.30 eV (59%). A second check judged r²SCAN+rVV10's mean errors by pass marks that we fixed beforehand. Its measurements are mostly of small molecules, and its desorptions mostly of weakly bound ones, near 200 K. The 55 free-energy barriers to desorption from metals were 22% off, mostly too high, which passes, but is no better than guessing one value for all (rev-vdW-DF2 was 30% off, mostly too low, and misses). Without Au and Ag r²SCAN+rVV10's error is 32%, which would miss. The 31 on bare oxides and graphite were 18% off, which passes (rev-vdW-DF2 was 29% off, and misses). The 20 prefactors of desorption were 1.5 decades off, mostly too high, which only just passes, but is no better than guessing one value for all. The 16 free-energy barriers to a first reaction on metals were 26% off, mostly too low, which misses (rev-vdW-DF2 was 26% off, mostly too low, and misses). The 14 free-energy barriers to a layer's decomposition on metals were 51% off, mostly too high, which misses, and is no better than guessing one value for all (rev-vdW-DF2 was 50% off, and misses). The worst was four times too high, in a perfect layer that left its fragments no free site, and 3 more layers gave no value. The 10 chances that a precursor reacts at a collision were 4.2 decades off, too high in 8, which misses, and is no better than guessing one value for all (rev-vdW-DF2 was 4.0 decades off, too high in 8, and misses). About half of those references are our estimates from the dose that saturates a face, whereas the calculation is for its best site. The 12 chances that H₂ or CH₄ reacts at a collision with a metal were 1.6 decades off, too high in 12, which passes (rev-vdW-DF2 was 1.0 decades off, too high in 10, and passes). The 43 full layers' densities were 27% off, which misses. On metals the outcome was right for 42 of 43 molecules that react on heating, and 18 of 27 that leave whole, which misses. Another 5 of its slowest cases hadn't ended. No rate was checked for a precursor of Mo, Ru or Hf, on a native oxide, or for any precursor on a layer.", "In r²SCAN+rVV10, 39 bound states moved by 0.02 eV on average (1% of the binding), and by 0.2 eV at most. The tops of 34 fastest reactions moved by 0.11 eV (11% of the barrier): four were lower by 0.1 to 0.5 eV, and three were higher, the worst by 0.8 and 1.2 eV. Once a slower reaction's top fell by 0.5 eV, which made it the fastest. Both searches share their potentials and their rules for sites, so they can miss the same path.", "Outside the rates, energies are electronic ones, extrapolated to no smearing, with no zero-point, thermal or entropy terms and no spin–orbit coupling. They hold for this slab and coverage, and the slab's size wasn't varied for this case.", "The face is one ideal slab, without steps, defects or impurities other than any that its description names, and it carries one such molecule in each cell.", "These are calculated steps on ideal slabs, and no forecast of whether or where a film grows, even where the methods agree. A rule that we built on such steps called 22 of 50 published cases of selective deposition rightly (44%), where always saying “no selectivity” gets 25."], "doubts": ["Some of these results are doubtful; see the notes after them."], "binding": {"value": {"quantity": "adsorption energy, which is negative where it binds. With its sign turned it's the barrier to desorption, if none lies in the way of adsorption", "eV": {"r²SCAN+rVV10": -1.53, "HSE06-D3(BJ)": -1.56, "optB88-vdW": -1.48, "rev-vdW-DF2": -1.36, "ωB97M-V": -1.49}, "agreement": "The slab's 5 methods with dispersion agree on the sign, and span 0.20 eV, or 13% of r²SCAN+rVV10's value."}, "relaxed_poses_above_the_lowest_in_r²SCAN+rVV10_eV": "0.00 (it reacted), 0.00 (it reacted), 0.00 (it reacted), 0.08, 0.10, 0.10, 0.43 (it reacted). These are the relaxations' own energies, before any search for a lower magnetic state.", "held_by": "1 bond between its O and the face's Zr and 1 hydrogen bond between its H and the face's O", "shortest_distances_Å": {"its O to the face's Zr": 2.22, "its H to the face's O": 1.36}, "its_most_stretched_bond": "O–H, by 13%", "states": {"the surface alone": {"bonded_neighbours_Å": {"Zr100": "O79 1.98, O107 2.05, O94 2.09, O113 2.10, O109 2.22, O89 2.32", "O119": "H125 0.96, Zr97 2.19, Zr103 2.36"}, "bader_charges_e": {"Zr100": 2.64, "O119": -1.26}, "gap_eV": {"r²SCAN+rVV10": 4.43, "HSE06-D3(BJ)": 5.56}, "band_edges_from_the_vacuum_eV": {"r²SCAN+rVV10": {"highest_filled": -6.52, "lowest_empty": -2.09}, "HSE06-D3(BJ)": {"highest_filled": -7.22, "lowest_empty": -1.67}}, "dipole_e_Å": 0.0}, "the free molecule": {"bonded_neighbours_Å": {"O129": "C128 1.20", "H134": "O130 0.97"}, "bader_charges_e": {"O129": -1.23, "H134": 0.59}, "homo_lumo_gap_eV": {"r²SCAN+rVV10": 6.05, "HSE06-D3(BJ)": 7.23}}, "the bound molecule": {"bonded_neighbours_Å": {"Zr100": "O79 2.09, O113 2.10, O94 2.10, O107 2.19, O109 2.22, O129 2.22, O89 2.28", "O119": "H125 0.96, Zr97 2.14", "O129": "C128 1.24, Zr100 2.22", "H134": "O130 1.09"}, "bader_charges_e": {"Zr100": 2.71, "O119": -1.25, "O129": -1.3, "H134": 0.66, "sum over the atoms from the gas": -0.03}, "gap_eV": {"r²SCAN+rVV10": 4.44, "HSE06-D3(BJ)": 5.55}, "dipole_e_Å": 0.1}}, "vibrations": {"method": "r²SCAN+rVV10, harmonic, with imaginary wavenumbers written as negative", "moving_atoms": "C2H5O3", "zero_point_energy_less_the_reactants_eV": -0.03, "wavenumbers_per_cm": [3837, 3156, 3117, 3045, 1848, 1553, 1494, 1473, 1451, 1382, 1353, 1278, 1056, 1036, 931, 762, 629, 603, 493, 484, 385, 340, 234, 191, 132, 119, 99, 91, 59, 30]}, "positions_Å": "O79 -1.78 -0.79 12.48; O89 -3.84 0.06 13.73; O94 0.24 0.21 14.23; Zr97 -4.27 2.03 14.35; Zr100 -1.75 -0.38 14.53; O107 -2.18 1.74 14.88; O109 -0.52 -2.22 14.75; O113 -3.02 -1.95 15.09; O119 -4.24 1.67 16.45; H125 -5.05 1.80 16.95; C127 -0.18 0.66 18.54; C128 -1.37 0.66 17.63; O129 -1.47 -0.18 16.73; O130 -2.24 1.58 17.87; H131 0.37 1.59 18.39; H132 0.45 -0.20 18.34; H133 -0.51 0.65 19.58; H134 -3.12 1.57 17.21"}, "reactions": [{"sort": "condensation of its O–H with the face's O–H group", "equation": "OH* + AcOH → OAc* + H₂O", "reacting_bonds": {"where_the_path's_search_began": "in place of an OH bonded to two Zr", "bonds_to_form": ["H134–O118", "Zr98–O130"], "bonds_to_break": ["O130–H134"], "bonds_free_to_break_or_stay": ["Zr98–O118", "Zr105–O118"]}, "outcome": "No barrier was found along this path. DFT followed it downhill to the reacted state. It starts 0.09 eV below the reactants apart, with the gas's nearest atom 2.9 Å from one of the surface's. The path gave no sound product, so that was searched for apart, with the potential, and relaxed by DFT.", "doubts": ["Some of these results are doubtful; see the notes after them."], "values": [{"quantity": "reaction energy with all the products on the surface, from the reactants apart", "eV": {"r²SCAN+rVV10": -1.7, "HSE06-D3(BJ)": -1.67, "optB88-vdW": -1.59, "rev-vdW-DF2": -1.48, "ωB97M-V": -1.68}, "agreement": "The slab's 5 methods with dispersion agree on the sign, and span 0.22 eV, or 13% of r²SCAN+rVV10's value."}, {"quantity": "reaction energy with the by-product in the gas, from the reactants apart", "eV": {"r²SCAN+rVV10": -1.11, "HSE06-D3(BJ)": -1.2, "optB88-vdW": -1.07, "rev-vdW-DF2": -1.0, "ωB97M-V": -1.16}, "agreement": "The slab's 5 methods with dispersion agree on the sign, and span 0.20 eV, or 18% of r²SCAN+rVV10's value."}], "states": [{"state": "the path's start", "is": "no minimum, but the point from which DFT's free relaxation began, as the potential's search placed it", "energy_eV": -0.09, "lengths_Å": {"H134–O118": 2.95, "Zr98–O130": 4.54, "O130–H134": 0.97, "Zr98–O118": 2.21, "Zr105–O118": 2.39}}, {"state": "the path's end", "is": "a minimum", "energy_eV": -1.7, "lengths_Å": {"H134–O118": 0.99, "Zr98–O130": 2.35, "O130–H134": 1.7, "Zr98–O118": 4.16, "Zr105–O118": 2.37}, "bonded_neighbours_Å": {"Zr98": "8 O at 2.06 to 2.43, C128 2.77", "Zr105": "O84 2.02, O108 2.16, O85 2.16, O110 2.18, O115 2.22, O112 2.25, O118 2.37", "O118": "H126 0.97, H134 0.99, Zr105 2.37", "O130": "C128 1.28, Zr98 2.35", "H134": "O118 0.99"}, "bader_charges_e": {"Zr98": 2.68, "Zr105": 2.7, "O118": -1.22, "O130": -1.28, "H134": 0.63}, "gap_eV": {"r²SCAN+rVV10": 4.41, "HSE06-D3(BJ)": 5.54}, "dipole_e_Å": 0.28, "other_bonds_since_the_reactants": "Zr98–C128 and Zr98–O129 formed"}, {"state": "the leaving gas", "is": "a molecule of H₂O", "lengths_Å": {"H134–O118": 0.96}, "bonded_neighbours_Å": {"O118": "H134 0.96, H126 0.96", "H134": "O118 0.96"}, "bader_charges_e": {"O118": -1.13, "H134": 0.57}, "homo_lumo_gap_eV": {"r²SCAN+rVV10": 7.22, "HSE06-D3(BJ)": 7.97}}, {"state": "the settled product", "bonded_neighbours_Å": {"Zr98": "O109 2.09, O94 2.15, O88 2.17, O108 2.18, O85 2.19, O118 2.20, O76 2.27", "Zr105": "O84 2.07, O85 2.14, O112 2.20, O115 2.20, O110 2.21, O108 2.22, O118 2.36", "O118": "H126 0.96, Zr98 2.20, Zr105 2.36", "O130": "C128 1.25, Zr104 2.22"}, "bader_charges_e": {"Zr98": 2.67, "Zr105": 2.7, "O118": -1.26, "O130": -1.27}, "gap_eV": {"r²SCAN+rVV10": 4.42, "HSE06-D3(BJ)": 5.53}, "dipole_e_Å": 0.17}], "positions_Å": {"the settled product": "O76 -4.00 9.41 12.11; O84 0.45 10.27 13.19; O85 -2.30 11.08 13.40; O88 -3.20 7.46 13.67; O94 -4.71 11.29 14.29; Zr98 -3.51 9.50 14.33; Zr99 2.08 5.76 14.31; Zr104 -6.89 7.30 14.79; Zr105 -0.67 10.99 14.78; O108 -1.46 8.92 14.81; O109 -5.44 8.90 14.84; O110 0.83 12.61 14.82; O112 -1.67 12.92 15.12; O115 1.02 9.99 15.76; O118 -2.62 10.57 16.03; H126 -3.08 11.32 16.42; C127 -9.08 6.63 18.68; C128 -8.77 6.76 17.22; O129 -9.71 6.50 16.40; O130 -7.61 7.11 16.88; H131 -9.97 7.22 18.91; H132 -8.25 6.96 19.29; H133 -9.32 5.59 18.90"}, "notes_on_the_results": {"doubts": ["The surface after the step isn't the equation's product, since Zr98–O130 parted again as it relaxed."]}}, {"sort": "scission of its O–H bond", "equation": "AcOH → OAc* + H*, by O–H scission", "reacting_bonds": {"where_the_path's_search_began": "with the molecule's H brought to an O atom bonded to three Zr, and its O to a Zr atom bonded to six O, across the bond between those", "bonds_to_form": ["H134–O110", "O129–Zr101"], "bonds_to_break": ["O130–H134"], "bonds_free_to_break_or_stay": ["O110–Zr101"]}, "outcome": "No barrier was found along this path. DFT followed it downhill to the reacted state. It starts 0.30 eV below the reactants apart, with the gas's nearest atom 2.8 Å from one of the surface's.", "values": [{"quantity": "reaction energy with all the products on the surface, from the reactants apart", "eV": {"r²SCAN+rVV10": -1.54, "HSE06-D3(BJ)": -1.54, "optB88-vdW": -1.35, "rev-vdW-DF2": -1.24, "ωB97M-V": -1.59}, "agreement": "The slab's 5 methods with dispersion agree on the sign, and span 0.35 eV, or 23% of r²SCAN+rVV10's value."}], "states": [{"state": "the path's end", "is": "a minimum", "energy_eV": -1.54, "lengths_Å": {"H134–O110": 0.97, "O129–Zr101": 2.27, "O130–H134": 1.83, "O110–Zr101": 2.38}, "bonded_neighbours_Å": {"Zr101": "O106 2.01, O80 2.06, O112 2.10, O95 2.11, O129 2.27, O90 2.32, O110 2.38", "O110": "H134 0.97, Zr97 2.16, Zr101 2.38, Zr105 2.43", "O129": "C128 1.27, Zr101 2.27", "O130": "C128 1.27, Zr105 2.40", "H134": "O110 0.97"}, "bader_charges_e": {"Zr101": 2.69, "O110": -1.32, "O129": -1.29, "O130": -1.28, "H134": 0.6, "sum over the atoms from the gas": -0.17}, "gap_eV": {"r²SCAN+rVV10": 4.43, "HSE06-D3(BJ)": 5.55}, "dipole_e_Å": 0.18, "other_bonds_since_the_reactants": "Zr105–O130 formed"}]}], "rates": {"about": "Rates are by transition-state theory, from each named method's energies on r²SCAN+rVV10's structures, with a value for each temperature. The spread is the range of the methods' logarithms. rev-vdW-DF2 and optB88-vdW are close kin, so their agreement shows little. Gases are ideal, with their translation, rigid rotation, symmetry number and spin. Calculated vibrations are r²SCAN+rVV10's harmonic ones, of the whole molecule and of the surface's light atoms that it engages. A small imaginary one counts as real, and any under 50 cm⁻¹ is raised to that. Estimated vibrations come from a rule of ours, which turns a gas's rigid motions into soft vibrations and is fitted to calculated ones, so their prefactors are only typical ones. On 919 calculated states, most of them outside that fit, it misses the free energy's thermal part by 12% on average (about 13-fold in a rate at 280 °C), and by far more with bulky ligands, so it's shifted to match a like calculated state where there is one. Every site is taken to cover 0.2 nm², to match the calculated one, to ignore its neighbours and to trap each molecule that strikes it while it's empty. Desorption follows from that by detailed balance. “At once” marks a constant over kT/h, about 10¹³ s⁻¹, where this theory fails and no spread is given. A reaction's rate is how fast an unreacted site is converted for good, if that were its only reaction. A product can fall back until its by-product leaves, or until a further step uses it up, which is assumed to take a second. Only the time that a site spends unreacted is counted, so a rate can exceed that step's. A reaction with no barrier, whose product lies below the bound molecule, is taken straight from the gas, with no wait as that molecule, so its rate is an upper limit. The rate includes the wait for a molecule, so it can't exceed the collisions, and methods that all reach that limit may still differ on the barrier. Tunnelling, other conformers and a weakly bound molecule's free gliding are left out, so the spread isn't the whole error. These are single steps on an ideal face, and not rates of growth.", "celsius": [150, 250, 350, 450], "gas_pressure_Pa": 10, "log10_collisions_with_a_site_per_second": [4.5, 4.5, 4.4, 4.4], "the_whole_molecule": {"vibrations": "calculated", "entropy_of_adsorption_J_per_mol_K_at_250_C_and_1_bar": -169, "desorption": {"log10_prefactor_per_second_at_250_C": 17.1, "arrhenius_activation_energy_eV_at_250_C": {"r²SCAN+rVV10": 1.5, "rev-vdW-DF2": 1.33, "optB88-vdW": 1.44, "HSE06-D3(BJ)": 1.53, "ωB97M-V": 1.45}, "log10_rate_constant_per_second": {"r²SCAN+rVV10": [-0.8, 2.6, 4.9, 6.6], "rev-vdW-DF2": [1.2, 4.2, 6.3, 7.7], "optB88-vdW": [-0.1, 3.2, 5.4, 7.0], "HSE06-D3(BJ)": [-1.2, 2.3, 4.7, 6.3], "ωB97M-V": [-0.3, 3.1, 5.3, 6.9], "spread": [2.4, 1.9, 1.6, 1.4]}}, "log10_share_of_sites_taken_if_it_did_not_react": {"r²SCAN+rVV10": [0.0, 0.0, -0.6, -2.2], "rev-vdW-DF2": [0.0, -0.2, -1.9, -3.3], "optB88-vdW": [0.0, 0.0, -1.0, -2.6], "HSE06-D3(BJ)": [0.0, 0.0, -0.4, -2.0], "ωB97M-V": [0.0, 0.0, -0.9, -2.5], "spread": [0.0, 0.2, 1.5, 1.3]}}, "reactions": [{"equation": "OH* + AcOH → OAc* + H₂O", "note": "No barrier was found on the path to its product, so its rate is an upper limit.", "vibrations": "calculated", "desorption_of_its_by_product": {"log10_prefactor_per_second_at_250_C": 16.6, "arrhenius_activation_energy_eV_at_250_C": {"r²SCAN+rVV10": 0.48, "rev-vdW-DF2": 0.37, "optB88-vdW": 0.41, "ωB97M-V": 0.41}, "log10_rate_constant_per_second": {"r²SCAN+rVV10": [10.8, 11.9, 12.7, 13.2], "rev-vdW-DF2": [12.1, 13.0, "at once", "at once"], "optB88-vdW": [11.6, 12.6, "at once", "at once"], "HSE06-D3(BJ)": [12.2, "at once", "at once", "at once"], "ωB97M-V": [11.6, 12.6, "at once", "at once"], "spread": [1.4, null, null, null]}}, "log10_chance_that_a_colliding_molecule_reacts_before_it_leaves": {"r²SCAN+rVV10": [0.0, 0.0, 0.0, 0.0], "rev-vdW-DF2": [0.0, 0.0, 0.0, 0.0], "optB88-vdW": [0.0, 0.0, 0.0, 0.0], "HSE06-D3(BJ)": [0.0, 0.0, 0.0, 0.0], "ωB97M-V": [0.0, 0.0, 0.0, 0.0], "spread": [0.0, 0.0, 0.0, 0.0]}, "log10_rate_per_site_per_second_if_it_were_the_only_reaction": {"r²SCAN+rVV10": [4.5, 4.5, 4.4, 4.4], "rev-vdW-DF2": [4.5, 4.5, 4.4, 4.4], "optB88-vdW": [4.5, 4.5, 4.4, 4.4], "HSE06-D3(BJ)": [4.5, 4.5, 4.4, 4.4], "ωB97M-V": [4.5, 4.5, 4.4, 4.4], "spread": [0.0, 0.0, 0.0, 0.0]}}, {"equation": "AcOH → OAc* + H*, by O–H scission", "note": "No barrier was found on the path to its product. By r²SCAN+rVV10 at 250 °C its product mostly falls back, so its rate rests on the assumed further step, and would be higher if that is quicker.", "vibrations": "calculated and estimated", "log10_rate_per_site_per_second_if_it_were_the_only_reaction": {"r²SCAN+rVV10": [4.3, 1.4, -0.9, -2.5], "rev-vdW-DF2": [1.1, -1.5, -3.3, -4.5], "optB88-vdW": [2.4, -0.5, -2.4, -3.8], "HSE06-D3(BJ)": [4.3, 1.4, -0.8, -2.4], "ωB97M-V": [4.4, 1.8, -0.5, -2.1], "spread": [3.3, 3.3, 2.8, 2.4]}}]}, "notes_on_the_results": {"doubts": ["Every OH bridges two Zr, whereas half of those on the like face of HfO₂ are terminal, so the two differ in their sites as well as their cation.", "The face has rearranged under the bound molecule, in that 1 of its Zr–O bonds parted. The binding includes that, and no barrier to it was searched for."]}, "run_times": ["placing of the adsorbate's starts, by geometry alone: 4 s on 4 vCPUs (AMD EPYC).", "relaxations with a learned potential, and not DFT, 2 runs (134 atoms): 2 to 42 s each on one shared H100.", "anneals by molecular dynamics, and relaxations with a learned potential, and not DFT, 2 runs (134 atoms): 36 to 51 s each on one shared H100.", "search for poses with the learned potential PET-MAD-S 1.6.0 and D3 (134 atoms): 1,834 s on 16 vCPUs (AMD EPYC).", "r²SCAN+rVV10 relaxation, with the learned potential PET-MAD choosing the steps, 15 runs (126 to 134 atoms): 47 to 250 s each on 16 vCPUs (AMD EPYC, Intel Xeon).", "r²SCAN+rVV10 single point, with a search for lower electronic states, 14 runs (126 to 134 atoms): 84 to 190 s each on 16 vCPUs (AMD EPYC, Intel Xeon).", "r²SCAN+rVV10 relaxation of a molecule in the DFT code, with the learned potential PET-MAD choosing the steps, 2 runs (3 to 8 atoms): 23 s each on 8 vCPUs (AMD EPYC).", "r²SCAN+rVV10 single point of a molecule in the DFT code, with a search for lower electronic states, 2 runs (3 to 8 atoms): 19 to 25 s each on 8 vCPUs (AMD EPYC).", "search for the step's paths with the learned potential PET-MAD and D3(BJ), 2 runs (134 atoms): 3,302 to 3,443 s each on 16 vCPUs (AMD EPYC).", "first guesses at the step's saddles with the learned potential PET-MAD and D3(BJ), 2 runs (134 atoms): 381 to 507 s each on 16 vCPUs (AMD EPYC).", "searches for saddles and their ends with a learned potential, and not DFT, 6 runs (134 atoms): 21 to 207 s each on one shared H100.", "turning groups about their bonds, with no energies, 2 runs: 2 s each on 4 vCPUs (AMD EPYC).", "checks of the proposed structures with the learned potential PET-MAD and D3(BJ), 2 runs (134 atoms): 347 to 477 s each on 8 vCPUs (AMD EPYC, Intel Xeon).", "r²SCAN+rVV10 search for saddles and their ends in the DFT code, with the learned potential PET-MAD choosing the steps, 2 runs (134 atoms): 227 to 273 s each on 16 vCPUs (AMD EPYC).", "rev-vdW-DF2 single point of a molecule in the DFT code, with a search for lower electronic states, 2 runs (3 to 8 atoms): 15 to 17 s each on 8 vCPUs (AMD EPYC).", "optB88-vdW single point of a molecule in the DFT code, with a search for lower electronic states, 2 runs (3 to 8 atoms): 12 to 16 s each on 8 vCPUs (AMD EPYC).", "HSE06-D3(BJ) single point of a molecule in the DFT code, with a search for lower electronic states, 2 runs (3 to 8 atoms): 14 to 18 s each on 8 vCPUs (AMD EPYC).", "ωB97M-V single point of a molecule in the DFT code, with a search for lower electronic states, 2 runs (3 to 8 atoms): 44 to 63 s each on 8 vCPUs (AMD EPYC).", "rev-vdW-DF2 single point, with a search for lower electronic states, 4 runs (126 to 134 atoms): 44 to 52 s each on 16 vCPUs (AMD EPYC).", "optB88-vdW single point, with a search for lower electronic states, 4 runs (126 to 134 atoms): 48 to 64 s each on 16 vCPUs (AMD EPYC).", "HSE06-D3(BJ) single point, with a search for lower electronic states, 4 runs (126 to 134 atoms): 17 to 21 s each on one H200.", "ωB97M-V single point, with a search for lower electronic states, 4 runs (126 to 134 atoms): 48 to 53 s each on one H200.", "search for the lowest product with the learned potential PET-MAD and D3(BJ) (134 atoms): 332 s on 16 vCPUs (AMD EPYC).", "rev-vdW-DF2 single points on 2 structures in the DFT code, with a search for lower electronic states (134 atoms): 108 s on 16 vCPUs (AMD EPYC).", "optB88-vdW single points on 2 structures in the DFT code, with a search for lower electronic states (134 atoms): 142 s on 16 vCPUs (AMD EPYC).", "HSE06-D3(BJ) single points on 2 structures in the DFT code, with a search for lower electronic states (134 atoms): 40 s on one H200.", "ωB97M-V single points on 2 structures in the DFT code, with a search for lower electronic states (134 atoms): 96 s on one H200.", "r²SCAN+rVV10 force constants by finite differences in the DFT code, 6 runs (126 to 134 atoms): 134 to 1,001 s each on 16 vCPUs (AMD EPYC).", "r²SCAN+rVV10 force constants by finite differences in the DFT code, 2 runs (3 to 8 atoms): 52 to 162 s each on 8 vCPUs (AMD EPYC)."]}